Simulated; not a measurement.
{"material": "amorphous Ag₂₄Sb₁₃Si₁₀Se₅₃", "nominal_atomic_percent": {"Ag": 24.0, "Sb": 13.0, "Se": 53.0, "Si": 10.0}, "how_its_cells_were_made": "The learned potential PET-MAD-S 1.6 cooled 6 melts of about 100 atoms (starting temperature 1400 to 1800 K) at 15 to 20 K/ps, under 1 GPa and with its pressure corrected to DFT's, to 45% of their starting temperature, and then to 300 K in a few ps. VASP, in r²SCAN+rVV10 without spin, then relaxed each glass's atoms and volume at 0 K. The melts were cooled under a load, which was chosen to bring six trial glasses near their measured densities. So fast a quench leaves more disorder than a real glass has, and the composition may really crystallise or unmix.", "cell": "Number 1 of 6. One cell's values scatter about the glass's.", "atoms_in_the_cell": {"Ag": 23, "Sb": 13, "Se": 52, "Si": 10}, "structure": {"method": "A learned potential's quench, last relaxed in r²SCAN+rVV10 by our DFT code.", "cubic_cell_side_angstrom": 13.641, "positions_angstrom": {"Ag": [[1.09, 8.07, 4.57], [6.11, 0.96, 6.22], [4.79, 11.27, 9.15], [4.31, 8.62, 10.0], [5.46, 6.06, 9.53], [5.62, 4.24, 1.56], [11.42, 10.08, 7.47], [4.64, 4.19, 12.41], [7.24, 12.66, 8.08], [3.65, 7.22, 3.75], [0.46, 4.22, 10.3], [11.65, 5.76, 11.23], [2.32, 5.67, 13.4], [8.16, 6.21, 8.27], [11.15, 8.69, 11.16], [4.36, 3.39, 6.2], [4.23, 1.37, 11.63], [12.02, 0.85, 2.21], [9.14, 11.12, 6.05], [10.49, 11.82, 11.0], [12.58, 6.11, 1.92], [8.43, 1.73, 4.1], [11.28, 13.09, 7.15]], "Sb": [[1.71, 9.23, 12.46], [9.67, 2.27, 7.96], [1.33, 1.51, 0.35], [0.29, 2.29, 6.56], [4.75, 1.15, 2.58], [8.48, 5.0, 4.93], [12.02, 9.97, 1.1], [11.87, 5.67, 7.12], [1.26, 7.53, 9.21], [0.62, 0.09, 9.99], [8.5, 2.6, 13.09], [6.67, 8.14, 12.96], [8.8, 12.29, 1.99]], "Se": [[0.6, 6.5, 11.58], [8.62, 7.78, 11.05], [2.87, 11.37, 13.58], [9.06, 10.75, 8.77], [13.6, 5.68, 4.2], [6.54, 11.49, 0.84], [13.45, 12.02, 2.13], [11.09, 7.0, 0.07], [2.06, 9.99, 9.92], [2.01, 1.01, 7.97], [12.83, 0.28, 12.99], [4.84, 8.84, 1.96], [3.26, 8.41, 6.07], [7.47, 5.65, 0.21], [9.44, 1.2, 1.73], [0.65, 4.75, 7.68], [12.95, 10.28, 12.3], [10.31, 4.97, 9.09], [9.98, 11.18, 13.54], [12.41, 12.1, 9.19], [6.27, 10.51, 11.1], [4.1, 3.94, 8.72], [6.81, 10.06, 4.84], [3.12, 5.13, 2.18], [12.36, 0.24, 4.89], [5.74, 1.78, 0.27], [9.44, 0.77, 11.33], [4.51, 6.93, 12.07], [8.69, 8.51, 2.15], [6.34, 8.13, 8.12], [2.19, 2.59, 4.73], [6.35, 13.15, 3.78], [13.38, 10.22, 5.6], [9.32, 7.45, 5.67], [12.61, 2.12, 9.82], [1.39, 11.61, 6.6], [7.26, 3.28, 7.44], [4.64, 12.13, 6.81], [5.86, 0.62, 9.77], [1.17, 8.55, 1.84], [11.07, 3.62, 12.85], [6.3, 6.32, 4.02], [5.94, 2.92, 4.07], [6.95, 4.05, 10.99], [8.85, 0.21, 6.3], [10.62, 10.49, 3.98], [3.36, 11.5, 3.51], [13.5, 3.22, 1.72], [10.79, 3.33, 5.84], [2.19, 2.93, 12.03], [12.36, 7.98, 8.84], [9.96, 4.81, 2.77]], "Si": [[7.56, 9.27, 9.68], [12.44, 11.78, 4.15], [1.35, 4.17, 3.26], [2.88, 9.99, 1.75], [6.0, 2.83, 9.33], [11.48, 1.7, 11.78], [3.27, 10.64, 5.81], [5.71, 10.98, 2.93], [7.7, 8.06, 4.16], [9.28, 6.45, 1.35]]}}, "density": {"method": "The volume that VASP's r²SCAN+rVV10 gave after the learned potential's quench.", "known_error": "It was about 4% under the measured density in 32 chalcogenide glasses and films.", "g_per_cm3": 5.53}, "thermal_conductivity": {"method": "Calculated by the harmonic theory of Allen and Feldman, in r²SCAN+rVV10 without spin, by our plane-wave PAW DFT code. That relaxed the cell's atoms again at its volume, to 0.003 eV/Å, and found its force constants by perturbation theory, at 420 eV and Γ. They were interpolated to 4×4×4 wavevectors, with the long-ranged forces of the Born charges. A mode's diffusivity sums its couplings to the others by the heat flux, and we gave that sum's delta function a Gaussian's standard deviation of 0.37 meV, which is four spacings of the lower half of the modes. The modes have Bose–Einstein statistics, and the structure is frozen at every temperature. Anharmonicity, the long free paths of sound waves, any electrons' heat and a film's interfaces are left out.", "known_error": "It usually reads low, and it failed its check on changes. For about 35 chalcogenide glasses and films at room temperature, it gave a median of about 0.75 of the measured value, and 0.6 to 1.15 for eight in ten. Most bulk selenides read about 0.7, as did Ge₂Sb₂Te₅, the best-measured film, while one laboratory's films and two Te-rich glasses mostly read high. It followed the changes among bulk Ge–Ga–Se glasses, but among like tellurides it did worse than assuming none. Other temperatures are unchecked, and many such glasses soften or crystallise below 600 K.", "at_300_k_w_per_m_k": 0.193, "along_x_y_and_z_at_300_k_w_per_m_k": [0.189, 0.185, 0.205], "by_temperature_w_per_m_k": {"100 K": 0.171, "150 K": 0.184, "200 K": 0.189, "250 K": 0.191, "300 K": 0.193, "400 K": 0.194, "500 K": 0.195, "600 K": 0.196}}, "dielectric_response": {"method": "Perturbation theory in r²SCAN+rVV10 by our DFT code, on one shifted k-point, with the ions' part from the harmonic modes at Γ. One soft mode can dominate that part in a cell.", "known_error": "These weren't checked against measurements, and defect levels in a quenched cell's gap can inflate them. In 99 chalcogenide cells the electronic constant was a median 6% above that of a method in VASP, and the static one 9%.", "electronic_dielectric_constant": 9.4, "static_dielectric_constant": 20.1, "mean_born_charges_e": {"Ag": 1.16, "Sb": 3.38, "Se": -1.86, "Si": 2.62}}, "run_times": ["r²SCAN+rVV10 relaxation, perturbation theory with a field and Allen–Feldman sums in our DFT code (98 atoms): 2,994 s on 16 vCPUs (AMD EPYC)."]}